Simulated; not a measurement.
{"subject": "Diffusion of one Ru adatom on Ru(0001) with Pt in a quarter of its top layer", "series": ["Adatoms on Ru(0001) with Pt in a quarter of its top layer, in which the adatom changes", "Ru adatoms on Ru(0001), with a solute in a quarter of its top layer, in which the solute changes"], "substrate": "The cell has Pt₄Ru₆₀ and one adatom, in 10.79 × 10.79 Å at 60°, and is 21.9 Å high. It was cut from the hcp crystal (a = 2.697 Å in r²SCAN+rVV10, and r²SCAN+rVV10's c/a of 1.577), with close-packed rows along x, and its lowest 32 atoms are held. The added element's arrangement is a chosen model, p(2×2), and wasn't compared with others, such as mixed, clustered or misfitted ones. The clean slab was relaxed in each semilocal method, also from one random shake, which found nothing lower by over 0.02 eV. No other reconstruction was tried, whatever the real face does.", "method": {"r²SCAN+rVV10": "Plane-wave PAW in the DFT code, with a cutoff of 570 eV (the middle of a smooth one), 3 × 3 k-points centred on Γ, Gaussian smearing of 0.15 eV extrapolated to zero, and a dipole correction. Spin is collinear, with a free moment. Each site and saddle is converged to 0.03 eV/Å on DFT's own forces, and each saddle's DFT curvature along its path is negative or nearly zero, unless a doubt says otherwise. Forces had an SCF tolerance of 1e-6 eV an atom, which is looser than the default. Each energy had the default, and the program's search for lower electronic states.", "PBEsol": "Converged in the same way at its own lattice constant (-0.2%), with a cutoff of 420 eV. Its points began at r²SCAN+rVV10's, and it had no search of its own for other sites or paths.", "RPBE": "Converged in the same way at its own lattice constant (+1.4%), with a cutoff of 420 eV. Its points began at r²SCAN+rVV10's, and it had no search of its own for other sites or paths.", "search": "The learned potential PET-MAD-S v1.6.0 and then PET-OMat-S v1.0.0, corrected to this case's 15 r²SCAN+rVV10 points, proposed the structures. From 9 unlike places it found 3 sites and traced 1 path between sites, and 1 exchange with one surface atom, of which DFT followed the lowest if it came within about 0.6 eV of the hops. Every energy here is DFT's, but which sites a saddle joins, and the stability of each point in other directions, rest on that corrected potential. An exchange that DFT didn't follow can still end far below the adatom's lowest site.", "left_out": "The energies have no zero-point or thermal part, and no spin–orbit coupling. The cell is neutral, and the surface has no defects but those named."}, "known_errors": ["No measurement on a strained, capped, alloyed or partly covered metal was compared. Against 87 measured barriers on flat faces, mostly of metals, r²SCAN+rVV10's median error is 26% (0.08 eV), more often too high than too low, which misses our mark of 20%. Between cases that share an adatom or a substrate and differ by over 0.1 eV, it has the right order in 169 of 186 pairs, with a mean error of 47% of the mean difference. The measurements have errors too, and those of different laboratories sometimes differ severalfold. On the 67 that all three have, the median errors are 25% in r²SCAN+rVV10, 26% in PBEsol and 19% in RPBE.", "Against 26 measured adsorption energies of metal atoms, nearly all on metals, r²SCAN+rVV10's median error is 26% (0.53 eV; always guessing the measured median gives 15%), and it binds too strongly in 21. That misses our mark of 10%.", "A harder search from other starts, begun on another potential, was made for 24 random cases of this sort. It changed none of 31 barriers by over 0.03 eV, and 2 more had a value in only one of the searches. Rearranged structures are only met by chance, and it met one over 0.1 eV below the usual search's lowest in 1 of those cases. In one its lowest site was 1.6 eV (20%) higher.", "In 15 random cases on flat metals, two more layers with a finer k-mesh and more vacuum changed barriers by a mean of 0.01 eV (2% of their mean size) and at most 0.03 eV, and adsorption energies by a mean of 0.04 eV (1% or less of their mean size) and at most 0.14 eV. In 1 case the larger cell gave no barrier. In one more the two cells' lowest sites were unlike structures, 2.8 eV apart.", "In 11 random cases on flat metals, a wider cell changed barriers by a mean of 0.01 eV (3% of their mean size) and at most 0.07 eV, and adsorption energies by a mean of 0.04 eV (1% of their mean size) and at most 0.11 eV. In one more the two cells' lowest sites were unlike structures, 1.1 eV apart."], "meanings": "An adsorption energy is from the clean slab and the free atom, and is negative where the atom binds. A barrier for hopping is the highest saddle on the lowest route that was found from the adatom's lowest site to a copy of it, less that site's energy. A structure counts as rearranged, and not as a site, if an atom of the slab has left its place, or if the adatom lies over 2 Å below where it would touch the slab from above (by covalent radii).", "energies_eV": {"barrier for hopping, in the easiest direction": {"r²SCAN+rVV10": 0.849, "PBEsol": 1.144, "RPBE": 1.003}, "adsorption energy": {"r²SCAN+rVV10": -5.215, "PBEsol": -6.233, "RPBE": -4.755}}, "agreement_between_methods": ["The barrier for hopping spans 0.295 eV among these 3 methods, or 30% of their mean size.", "The adsorption energy spans 1.478 eV among these 3 methods, or 27% of their mean size.", "They agree on the sign of each energy that more than one of them gives."], "rates_per_second": {"about": "At 25, 100, 250 and 400 °C, for crossing one copy of that saddle from the site that its barrier counts from, by transition-state theory with no tunnelling or recrossing. Every method takes r²SCAN+rVV10's prefactors, which treat the adatom alone, on a held slab, as a quantum harmonic oscillator. The prefactors haven't been checked against measurements, and an error of 0.1 eV in a barrier changes a rate 49-fold at 25 °C and 5.6-fold at 400 °C.", "hopping, in the easiest direction": {"prefactor": "5.4e12, 5.4e12, 5.3e12, 5.3e12 (from vibrations of 3.9, 3.9 and 6.6 THz at the site, and 3.4 and 5.6 THz across the saddle)", "r²SCAN+rVV10": "2.4e-2, 1.8e1, 3.5e4, 2.3e6", "PBEsol": "2.5e-7, 1.9e-3, 5.1e1, 1.4e4", "RPBE": "6.0e-5, 1.5e-1, 1.2e3, 1.6e5", "fastest_over_slowest": "9.7e4, 9.6e3, 6.9e2, 1.6e2"}}, "routes_in_r²SCAN+rVV10": {"barrier for hopping, in the easiest direction": "Routes of this height span the whole plane. On the corrected potential one of them has 2 moves, of 2.7 and 2.7 Å, and advances by (-2.7, 4.7) Å."}, "sites_and_saddles_in_r²SCAN+rVV10": {"lowest site": {"place": "an hcp hollow (above an atom of the second layer)", "nearest_neighbours_A": "3 Ru at 2.34", "height_over_the_clean_slab's_outermost_atom_A": 1.52, "most_displaced_atom_of_the_slab": "Ru, by 0.17 Å", "adatom's_Bader_charge_e": 0.01, "adatom's_Hirshfeld_moment_muB": 0.0, "change_in_the_work_function_eV": -0.41, "atoms_around_the_adatom_A": "Ru 0.00 0.00 0.00; Ru 1.50 -0.87 -1.58; Ru 0.00 1.73 -1.58; Ru -1.50 -0.87 -1.58; Pt 2.71 1.57 -1.51; Pt 0.00 -3.14 -1.51; Pt -2.72 1.57 -1.51; Ru 0.00 0.00 -3.71"}, "saddle of the hop": {"energy_over_the_lowest_site_eV": 0.849, "place": "0.2 Å from a bridge", "nearest_neighbours_A": "1 Ru at 2.35, 1 Pt at 2.51", "height_over_the_clean_slab's_outermost_atom_A": 1.9, "most_displaced_atom_of_the_slab": "Pt, by 0.09 Å", "adatom's_Bader_charge_e": 0.21, "adatom's_Hirshfeld_moment_muB": 2.44, "cell's_moment_muB": 3.35, "change_in_the_work_function_eV": -0.6, "adatom's_rough_share_of_the_motion_along_the_path": 0.95, "atoms_around_the_adatom_A": "Ru 0.00 0.00 0.00; Ru -1.18 0.07 -2.03; Pt 1.65 0.07 -1.89; Ru 0.22 -2.23 -1.97; Ru 0.21 2.40 -1.99; Ru -2.50 -2.26 -2.02; Ru -2.49 2.42 -2.02"}, "other site 1": {"energy_over_the_lowest_site_eV": 0.45, "place": "0.4 Å from an hcp hollow (above an atom of the second layer)", "nearest_neighbours_A": "2 Ru at 2.38, 1 Pt at 2.62", "height_over_the_clean_slab's_outermost_atom_A": 1.76, "most_displaced_atom_of_the_slab": "Ru, by 0.12 Å", "adatom's_Bader_charge_e": 0.15, "adatom's_Hirshfeld_moment_muB": 2.02, "cell's_moment_muB": 2.64, "change_in_the_work_function_eV": -0.53, "atoms_around_the_adatom_A": "Ru 0.00 0.00 0.00; Ru 1.11 -1.02 -1.84; Ru -0.33 1.47 -1.84; Pt -1.70 -0.98 -1.72; Ru 2.36 1.36 -1.86; Ru -3.04 1.37 -1.89; Ru -0.33 -3.32 -1.89; Ru -0.32 -0.19 -3.97"}}, "clean_surface": {"work_function_eV": {"r²SCAN+rVV10": 5.23, "PBEsol": 5.27, "RPBE": 4.94}, "top_layer's_d_band_centre_from_the_Fermi_level_eV": {"r²SCAN+rVV10": {"Pt": -3.02, "Ru": -1.58}}}, "free_atom": {"moment_muB": {"r²SCAN+rVV10": 4.0, "PBEsol": 4.0, "RPBE": 4.0}}, "run_times": ["r²SCAN+rVV10 relaxation of a bulk metal in the DFT code (2 atoms): 12 s on 8 vCPUs (AMD EPYC).", "r²SCAN+rVV10 relaxation of a clean slab (64 atoms): 907 s on 16 vCPUs (AMD EPYC).", "search for sites and paths on the learned potential PET-MAD-S v1.6.0 (65 atoms): 344 s on 8 vCPUs (AMD EPYC).", "r²SCAN+rVV10 single points that steer the search in the DFT code, 3 runs (65 atoms): 327 to 438 s each on 16 vCPUs (AMD EPYC, Intel Xeon).", "search for sites and paths on the learned potential PET-OMat-S v1.0.0, corrected to the DFT points so far, 2 runs (65 atoms): 142 to 165 s each on 8 vCPUs (AMD EPYC, Intel Xeon).", "r²SCAN+rVV10 points that settle a minimum, and its search for lower states, in the DFT code, 2 runs (65 atoms): 626 to 1,531 s each on 16 vCPUs (AMD EPYC).", "r²SCAN+rVV10 points that settle a saddle, and its search for lower states, in the DFT code (65 atoms): 1,256 s on 16 vCPUs (AMD EPYC).", "r²SCAN+rVV10 single point of a clean slab, with the search for lower states, in the DFT code (64 atoms): 1,371 s on 16 vCPUs (Intel Xeon).", "r²SCAN+rVV10 states of a free atom in the DFT code (1 atoms): 60 s on 8 vCPUs (AMD EPYC).", "r²SCAN+rVV10 single points for the adatom's vibrations in the DFT code, 2 runs (65 atoms): 242 to 553 s each on 16 vCPUs (AMD EPYC).", "PBEsol relaxation of a bulk metal in the DFT code (2 atoms): 8 s on 8 vCPUs (AMD EPYC).", "PBEsol relaxation of a clean slab, 2 runs (64 atoms): 23 to 231 s each on 16 vCPUs (AMD EPYC, Intel Xeon).", "PBEsol single point of a clean slab, with the search for lower states, in the DFT code (64 atoms): 291 s on 16 vCPUs (Intel Xeon).", "PBEsol states of a free atom in the DFT code (1 atoms): 14 s on 8 vCPUs (AMD EPYC).", "PBEsol points that settle a minimum, and its search for lower states, in the DFT code (65 atoms): 332 s on 16 vCPUs (Intel Xeon).", "PBEsol points that settle a saddle, and its search for lower states, in the DFT code (65 atoms): 525 s on 16 vCPUs (AMD EPYC).", "RPBE relaxation of a bulk metal in the DFT code (2 atoms): 8 s on 8 vCPUs (AMD EPYC).", "RPBE relaxation of a clean slab, 2 runs (64 atoms): 26 to 183 s each on 16 vCPUs (AMD EPYC).", "RPBE single point of a clean slab, with the search for lower states, in the DFT code (64 atoms): 228 s on 16 vCPUs (Intel Xeon).", "RPBE states of a free atom in the DFT code (1 atoms): 16 s on 8 vCPUs (AMD EPYC).", "RPBE points that settle a minimum, and its search for lower states, in the DFT code (65 atoms): 459 s on 16 vCPUs (Intel Xeon).", "RPBE points that settle a saddle, and its search for lower states, in the DFT code (65 atoms): 466 s on 16 vCPUs (Intel Xeon)."]}